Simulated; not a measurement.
{"formula": "LiBiO2", "space_group": "Ibam", "property": "phonon spectrum", "method": {"name": "harmonic phonons by finite displacements in r²SCAN+rVV10", "program": "Our DFT code for the forces and phonopy 4.13 for the interpolation, with our own scripts for the force constants and sums", "known_error": "In our tests of r²SCAN, 11 of 136 crystals with a measured structure had an imaginary mode, and in 7 crystals whose lowest mode was at 20i to 73i cm⁻¹, VASP's lay within 9 cm⁻¹ of it."}, "notes": ["The force constants are from frozen waves at 5 distinct wavevectors, on a superlattice that is at least 9 Å across.", "The LO–TO splitting is from Born charges and ε∞ found by perturbation theory in our DFT code with r²SCAN.", "The optical frequencies at Γ are without the shift of the longitudinal modes.", "The zone's boundary is listed only where a wave doubles the cell.", "The dispersion's lines are in the reciprocal axes of the conventional cell, and run from Γ up to the wave that doubles the primitive cell. A point with * is interpolated, which is least sure for the lowest branches, and can make a real mode imaginary. At ζ = 0 the longitudinal modes have their shift for that direction. On a superlattice under 10 Å across, a low mode with * can be off by half or more, as one was in our test of HfVGe.", "A negative frequency is an imaginary one.", "Wavevectors q are in the reciprocal axes of the conventional cell. After ≡ comes the shortest equivalent one.", "The vibrations are calculated without spin–orbit coupling, which can shift them with such heavy atoms.", "The remaining notes are on the crystal's structure and ground state.", "Without spin–orbit coupling, a wide gap in r²SCAN+rVV10 of an oxide of Bi is typically within about 10% of the measured edge of absorption.", "With spin–orbit coupling a gap in r²SCAN+rVV10 is usually too narrow, so it needn't be nearer the real one than the gap without."], "caution": "Some of these results are doubtful; see the notes after them.", "values": {"has_imaginary_modes": true, "most_imaginary_frequency_cm-1": -107, "most_imaginary_at": "q = (0, 0, 1) ≡ (0, 1, 0)", "highest_frequency_cm-1": 742, "optical_frequencies_at_gamma_cm-1": [-107, -91, 42, 47, 65, 82, 83, 84, 84, 132, 135, 141, 145, 184, 192, 201, 210, 284, 309, 318, 326, 332, 346, 347, 357, 359, 364, 388, 394, 403, 436, 455, 458, 467, 470, 475, 477, 480, 564, 597, 611, 615, 626, 657, 676], "highest_longitudinal_frequency_at_gamma_cm-1": 742, "frequencies_at_zone_boundary_cm-1": {"q = (0, 0, 1) ≡ (0, 1, 0)": [-107, -90, 22, 26, 31, 37, 45, 66, 76, 77, 88, 89, 128, 131, 137, 151, 169, 210, 217, 239, 283, 310, 318, 324, 332, 346, 347, 359, 360, 363, 388, 394, 405, 436, 455, 458, 466, 470, 477, 480, 480, 569, 591, 611, 616, 657, 678, 741], "q = (1/2, 1/2, 0)": [-100, -85, 47, 50, 54, 59, 65, 70, 71, 79, 85, 92, 132, 146, 165, 188, 189, 195, 204, 204, 293, 297, 326, 326, 338, 339, 340, 345, 357, 359, 411, 411, 423, 423, 423, 424, 500, 505, 512, 513, 570, 577, 607, 622, 637, 643, 648, 649], "q = (1/2, 0, 1/2)": [54, 54, 54, 54, 70, 70, 73, 73, 142, 142, 153, 153, 175, 175, 187, 187, 256, 256, 256, 256, 345, 345, 348, 348, 380, 380, 381, 381, 395, 395, 398, 398, 465, 465, 468, 468, 504, 504, 505, 505, 554, 554, 560, 560, 619, 619, 621, 621], "q = (0, 1/2, 1/2)": [58, 58, 78, 78, 85, 85, 91, 91, 126, 126, 136, 136, 155, 155, 174, 174, 239, 239, 299, 299, 328, 328, 353, 353, 367, 367, 385, 385, 396, 396, 410, 410, 426, 426, 468, 468, 474, 474, 500, 500, 519, 519, 577, 577, 612, 612, 643, 643]}, "dispersion_cm-1": {"(ζ, 0, 0)": {"ζ = 0": [-107, -91, 0, 0, 0, 42, 47, 65, 82, 83, 84, 84, 132, 136, 141, 145, 184, 192, 201, 210, 284, 309, 318, 326, 332, 346, 347, 357, 359, 364, 388, 394, 403, 436, 455, 459, 467, 475, 477, 480, 564, 586, 611, 615, 622, 626, 657, 676], "ζ = 1/2*": [-100, -85, 49, 49, 55, 56, 64, 70, 73, 79, 85, 92, 132, 146, 165, 186, 191, 195, 204, 204, 294, 295, 326, 326, 338, 339, 341, 344, 358, 359, 411, 411, 423, 423, 423, 423, 501, 504, 513, 513, 568, 583, 602, 623, 637, 645, 648, 649], "ζ = 1": [-107, -90, 22, 26, 31, 37, 45, 66, 76, 77, 88, 89, 128, 131, 137, 151, 169, 210, 217, 239, 283, 310, 318, 324, 332, 346, 347, 359, 360, 363, 388, 394, 405, 436, 455, 458, 466, 470, 477, 480, 480, 569, 591, 611, 616, 657, 678, 741]}, "(0, ζ, 0)": {"ζ = 0": [-107, -91, 0, 0, 0, 42, 47, 65, 82, 83, 84, 84, 132, 135, 143, 145, 184, 192, 210, 247, 284, 309, 318, 326, 332, 346, 347, 357, 359, 364, 388, 394, 405, 436, 456, 458, 467, 470, 477, 480, 481, 564, 597, 611, 615, 657, 676, 742], "ζ = 1/2*": [-107, -90, 13, 15, 30, 40, 42, 65, 79, 81, 86, 87, 131, 132, 139, 149, 174, 204, 212, 244, 284, 309, 318, 325, 332, 346, 347, 358, 360, 364, 388, 394, 405, 436, 455, 458, 467, 470, 477, 480, 480, 566, 594, 611, 616, 657, 677, 742], "ζ = 11/12*": [-107, -90, 22, 25, 32, 38, 44, 66, 77, 77, 88, 89, 129, 131, 137, 151, 170, 210, 217, 239, 283, 310, 318, 324, 332, 346, 347, 359, 360, 363, 388, 394, 405, 436, 455, 458, 466, 470, 477, 480, 480, 569, 591, 611, 616, 657, 678, 741], "ζ = 1": [-107, -90, 22, 26, 31, 37, 45, 66, 76, 77, 88, 89, 128, 131, 137, 151, 169, 210, 217, 239, 283, 310, 318, 324, 332, 346, 347, 359, 360, 363, 388, 394, 405, 436, 455, 458, 466, 470, 477, 480, 480, 569, 591, 611, 616, 657, 678, 741]}, "(0, 0, ζ)": {"ζ = 0": [-107, 0, 0, 0, 42, 47, 65, 82, 83, 84, 84, 132, 135, 141, 145, 184, 192, 201, 210, 284, 309, 318, 326, 332, 346, 347, 356, 357, 359, 364, 388, 394, 403, 455, 458, 467, 470, 475, 477, 480, 538, 564, 597, 611, 615, 626, 657, 676], "ζ = 1/2*": [57, 61, 76, 83, 83, 85, 88, 93, 125, 126, 134, 139, 152, 158, 171, 178, 232, 245, 299, 300, 327, 329, 353, 353, 366, 368, 383, 388, 391, 399, 409, 410, 425, 426, 468, 470, 472, 475, 499, 499, 519, 519, 575, 581, 607, 616, 642, 643], "ζ = 1": [-107, -90, 22, 26, 31, 37, 45, 66, 76, 77, 88, 89, 128, 131, 137, 151, 169, 210, 217, 239, 283, 310, 318, 324, 332, 346, 347, 359, 360, 363, 388, 394, 405, 436, 455, 458, 466, 470, 477, 480, 480, 569, 591, 611, 616, 657, 678, 741]}}, "density_of_states": {"bin_width_cm-1": 40, "percent_of_modes": [1, 12, 6, 7, 8, 3, 3, 5, 8, 11, 6, 7, 6, 3, 4, 7, 3, 0, 0], "percent_imaginary": 0.7}, "mean_frequency_cm-1": null, "zero_point_energy_meV_per_atom": null, "vibrational_entropy_J_per_K_mol_atoms": null, "isochoric_heat_capacity_J_per_K_mol_atoms": null}, "structure": {"cell": {"a": 5.301, "b": 18.138, "c": 4.658}, "sites": [["Li", "8g", 0, 0.2488, 0.25], ["Bi", "8j", 0.2434, 0.0896, 0], ["O", "8j", 0.153, 0.9167, 0], ["O", "8j", 0.2462, 0.7021, 0]], "relaxed_in": "r²SCAN+rVV10", "starting_structure": "a calculated one from the Materials Project"}, "ground_state": {"method": "r²SCAN+rVV10", "program": "our DFT code", "energy_above_hull_meV_per_atom": 0, "magnetic_order": "none"}, "notes_on_the_results": {"notes": ["There are imaginary modes at 3 of the 5 wavevectors that were calculated. The lowest calculated mode is 107i cm⁻¹ at the zone-boundary point q = (0, 0, 1) ≡ (0, 1, 0). It has 95% of its kinetic energy on O, and moves the atoms mostly along c. O moves furthest. So the crystal would distort at 0 K, unless zero-point motion prevents it. Heat can make such a structure stable, which harmonic phonons can't show.", "The sums over the modes don't count as values, since they need every mode to be real. With every imaginary mode, which is 0.7% of all, taken as a real one of the same size, the sums over the zone give a mean frequency of 322 cm⁻¹, a zero-point energy of 59.9 meV per atom, and at 298 K an entropy of 23.3 and a heat capacity of 19.8 J/(K·mol of atoms)."]}, "run_times": {"this_property": ["Our DFT code, r²SCAN+rVV10 single point (16 atoms, 72 k-points): 13 s on 4 vCPUs (AMD EPYC).", "Our DFT code, r²SCAN+rVV10 single point, 63 runs: from 7 s (16 atoms, 72 k-points) to 23 s (32 atoms, 36 k-points) on 16 vCPUs (AMD EPYC), summing to 15 min.", "Our DFT code, r²SCAN DFPT permittivity and Born charges with their ground state (16 atoms, 64 k-points, 432-point k-mesh for the density and further k-points of its own for the field's response): 42 s on 16 vCPUs (AMD EPYC).", "phonopy, phonon spectrum and thermal properties from given force constants (16 atoms): 5 s on 4 vCPUs (AMD EPYC).", "phonopy, phonon density of states from given force constants (16 atoms): 3 s on 4 vCPUs (AMD EPYC).", "phonopy, phonon dispersion from given force constants (16 atoms): 1 s on 4 vCPUs (AMD EPYC).", "Together these used 4.3 vCPU-hours."]}}